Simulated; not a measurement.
{"formula": "Li3Y3ZrSe8", "space_group": "R-3m", "property": "electric field gradients and quadrupole couplings", "method": {"name": "r²SCAN", "program": "dft", "known_error": "In our tests on 74 crystals, 83 quadrupole couplings of various elements lay typically 10% from the measured ones, and within 25% four times in five, though small ones can be far off."}, "notes": ["The gradients are for atoms at rest. Vzz is the tensor's principal value of largest size. A coupling is the size of eQVzz/h, for the isotope's tabulated quadrupole moment Q (Stone, IAEA, INDC(NDS)-0833, 2021). A site's number counts its element's sites in the structure's order.", "The remaining notes are on the crystal's structure and ground state.", "The gap in r²SCAN is typically 20 to 30% too narrow, by our tests."], "values": {"sites": {"Li": {"Vzz_1e21_V_per_m2": 0.012, "asymmetry": 0.16, "Vzz_axis": "along c", "isotope": "7Li", "quadrupole_coupling_size_MHz": 0.012, "highest_NQR_line_MHz": 0.006}, "Y": {"Vzz_1e21_V_per_m2": 1.11, "asymmetry": 0.25}, "Zr": {"Vzz_1e21_V_per_m2": -0.53, "asymmetry": 0.0, "isotope": "91Zr", "quadrupole_coupling_size_MHz": 2.24, "highest_NQR_line_MHz": 0.672}, "Se1": {"Vzz_1e21_V_per_m2": 0.48, "asymmetry": 0.0}, "Se2": {"Vzz_1e21_V_per_m2": 1.33, "asymmetry": 0.1}}}, "structure": {"cell": {"a": 8.056, "c": 19.443}, "sites": [["Li", "9d", 0.5, 0, 0.5], ["Y", "9e", 0.5, 0, 0], ["Zr", "3a", 0, 0, 0], ["Se", "6c", 0, 0, 0.249], ["Se", "18h", 0.1589, 0.8411, 0.0811]], "relaxed_in": "r²SCAN", "starting_structure": "a calculated one from the Alexandria database"}, "ground_state": {"method": "r²SCAN", "program": "dft", "energy_above_hull_meV_per_atom": 4, "magnetic_order": "none"}, "run_times": {"this_property": ["r²SCAN single point with electric field gradients (15 atoms, 5×5×5 k-mesh): 22 s on 4 vCPUs (Intel Xeon)."]}}